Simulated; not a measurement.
{"property": "how strain changes a hop's barrier", "host": "zinc-blende GaP", "formula": "GaP", "defect": "Zn on a site of Ga paired with a vacancy of Ga", "symbol": "Zn_Ga–v_Ga", "method": "Plane-wave PAW DFT, in a supercell of 256 sites with one k-point away from Γ, Gaussian smearing of 0.01 eV and no symmetry, at 0 K and without vibrations, dispersion or spin–orbit coupling. The starts are the lowest form and the highest saddle of the lowest path for long-range travel that a search with elastic bands had found in r²SCAN, without strain and with an older build. That path keeps the vacancy within 5.4 Å of the guest. r²SCAN relaxed the atoms to 0.005 eV/Å without strain, and to 0.01 at each strain of the series. The saddle, to twice those forces, came from a minimum-mode search that tested its curvature and order once but not its ends, and was mostly followed by relaxations across that mode and our own Newton steps along it. HSE06 and PBEsol each moved the atoms again, without strain. Each method has its own lattice and elastic constants, and its cutoff's middle is 450 eV in r²SCAN, 390 eV in HSE06 and 390 eV in PBEsol. Each relaxed cell was searched for lower electronic states. A strained one starts from the unstrained structure and magnetic order, so another form may come lower under strain. Dipoles come from the stress less the perfect supercell's, averaged over the defect's own symmetry. Charged formation energies have Kumagai and Oba's correction, with r²SCAN's static permittivity and its slope in the strain. Their dipoles take the band edge's own slope, in place of the program's estimated offset. A barrier is a plain difference of energies.", "known_error": "This kind missed its check against measurements. The main methods missed five measured migration volumes, all small, by 93% of their mean size on average. Only one was in a host with a gap, germanium, where r²SCAN has the right sign but over twice the size. No saddle's anisotropy was checked. A migration volume can depend on the supercell's size, mostly in oxides and Ge. In r²SCAN a larger supercell changed 13 of 77 migration volumes by over 10% and 0.5 Å³, with a median of 19% among those. Ten of them were among the 32 in oxides, and two among the five in Ge.", "definitions": "Strain and stress are positive in tension. The conventional cell's a lies along x and its b in the plane of x and y, and tensors are listed as xx, yy, zz, yz, xz and xy. The elastic dipole is minus the formation energy's slope in the strain, with the atoms' chemical potentials fixed. The relaxation volume is that energy's slope in the pressure, where 1 Å³ is 6.24 meV/GPa. It's the crystal's change of volume at a fixed number of sites. An atom's listed neighbours are only its nearest, and may leave out bonds that are over about a tenth longer. So these volumes and the series leave out the new site that a vacancy's atom may take elsewhere, which its formation volume and enthalpy would include. A charged defect's values depend on where its electrons go, and have the Fermi level tied to the valence band's top unless they name the conduction band. Where a strain splits either edge, dipoles and slopes take its mean. The barrier is the saddle's energy over the lowest form's, which needn't lie beside it, and leaves out the defect's formation. The migration dipole is the saddle's less the mean over the lowest form's orientations, and a positive migration volume means that pressure raises the barrier. Under biaxial strain the crystal is a film on the named plane with a free face, and under uniaxial stress a bar along the named direction with free sides, both by linear elasticity. Slopes are for the printed orientation under each equivalent plane or direction. The series takes at each sign the one that lowers the energy most, as if the defect could turn, and does so for the form and the saddle separately, so it gives the easiest copy of this hop, which needn't be enough for long-range travel. The barrier's slopes hold only while a strain splits the lowest form's orientations by less than kT.", "notes": ["The guest and the vacancy have formal charges of one sign, so the pair may not stay together.", "Another saddle on the path lay within 0.15 eV of this one, and could become the highest under strain.", "At the charge -4: In the search this pair lay above its separated parts at every Fermi level, so it isn't bound, and would last only while they can't move.", "This charge needn't be the stable one at a given Fermi level.", "In r²SCAN the correction for the charge's images gives +4 Å³ of the relaxation volume of the lowest form, which is less sure for that.", "In r²SCAN the correction for the charge's images gives +4 Å³ of the relaxation volume of the saddle, which is less sure for that."], "host_crystal": {"space_group": "F-43m", "a_b_c_Å": {"r²SCAN": [5.452, 5.452, 5.452], "HSE06": [5.465, 5.465, 5.465], "PBEsol": [5.438, 5.438, 5.438]}, "volume_per_atom_Å3": {"r²SCAN": 20.26, "HSE06": 20.4, "PBEsol": 20.1}, "bulk_modulus_GPa": {"r²SCAN": 88, "HSE06": 88, "PBEsol": 85}, "elastic_constants_in_r²SCAN_GPa": {"C11": 142, "C12": 61, "C44": 73}, "band_gap_eV": {"r²SCAN": 1.85, "HSE06": 2.27, "PBEsol": 1.46}, "gap_under_pressure_meV_per_GPa": {"r²SCAN": -19.1, "HSE06": -20.1, "PBEsol": -21.1}}, "lowest_form": {"charge": -4, "net_spin_μB": 0, "structure_in_r²SCAN": {"point_group_within_0.04_Å": "m", "in_words": "One Zn has 4 P at 2.32 to 2.38 Å, and lies on a site of Ga, which in the perfect crystal has 4 neighbours at a mean 2.36 Å. A site of Ga, which in the perfect crystal has 4 neighbours at a mean 2.36 Å, is empty, with 4 P at 2.13 to 2.15 Å from its middle.", "nearest_atoms_Å": ["Zn -1.32 -1.32 -0.04", "P 0.10 0.10 -1.20", "P 2.56 2.56 -1.20", "P 0.07 2.56 1.29", "P 2.56 0.07 1.29", "P -2.75 -2.75 -1.31", "P -2.73 -0.04 1.39", "P -0.04 -2.73 1.39"]}, "Bader_charges_and_volumes_in_r²SCAN": "Zn +0.64 e and 14.5 Å³; the perfect host's Ga +0.92 e and 14.7 Å³; the perfect host's P -0.92 e and 25.8 Å³", "elastic_dipole_eV": {"r²SCAN": [-6.0, -6.0, -5.5, 0.1, 0.1, -0.2], "HSE06": [-5.7, -5.7, -5.1, 0.1, 0.1, -0.2], "PBEsol": [-8.7, -8.7, -8.3, 0.1, 0.1, -0.2]}, "relaxation_volume_Å3": {"r²SCAN": -10.6, "HSE06": -10.0, "PBEsol": -16.2}, "relaxation_volume_with_the_Fermi_level_at_the_conduction_band_Å3": {"r²SCAN": 1.6, "HSE06": 2.9, "PBEsol": -2.6}}, "saddle": {"charge": -4, "net_spin_μB": 0, "structure_in_r²SCAN": {"point_group_within_0.04_Å": "1", "in_words": "One Zn has 4 P at 2.28 to 2.38 Å, and lies on a site of Ga, which in the perfect crystal has 4 neighbours at a mean 2.36 Å. One P has 2 Ga at 2.22 to 2.25 Å and 1 Zn at 2.28 Å, and lies 0.60 Å from a site of P, which in the perfect crystal has 4 neighbours at a mean 2.36 Å. One Ga lies between the sites, with 1 P at 2.22 Å and 2 P at 2.61 to 2.63 Å. A site of Ga, which in the perfect crystal has 4 neighbours at a mean 2.36 Å, is empty, with 4 P at 2.15 to 2.31 Å from its middle. A site of Ga, which in the perfect crystal has 4 neighbours at a mean 2.36 Å, is empty, with 3 P at 2.13 to 2.26 Å and 1 P at 2.96 Å from its middle.", "nearest_atoms_Å": ["Zn -0.99 -1.99 1.21", "P -0.01 -0.90 -0.54", "Ga 0.29 1.28 -0.29", "P 2.93 -0.45 2.39", "P -2.26 -0.42 -2.80", "P 0.33 2.13 2.35", "Ga 1.72 -1.95 -1.52", "P 2.89 2.14 -0.22", "P -2.18 2.16 -0.14", "P 0.41 2.18 -2.74", "P 0.38 -3.30 2.56", "P -2.35 -0.59 2.53", "P -2.39 -3.31 -0.19"]}, "Bader_charges_and_volumes_in_r²SCAN": "Zn +0.65 e and 14.3 Å³; P -0.82 e and 26.3 Å³; Ga +0.91 e and 14.9 Å³", "elastic_dipole_eV": {"r²SCAN": [-8.1, -0.3, -8.1, 0.3, -1.6, -0.1], "HSE06": [-7.9, -0.2, -7.8, 0.2, -1.5, -0.2], "PBEsol": [-10.3, -3.6, -10.4, 0.2, -1.5, -0.3]}, "relaxation_volume_Å3": {"r²SCAN": -10.1, "HSE06": -9.7, "PBEsol": -15.3}, "relaxation_volume_with_the_Fermi_level_at_the_conduction_band_Å3": {"r²SCAN": 2.1, "HSE06": 3.2, "PBEsol": -1.7}}, "hop": {"largest_moves_between_its_ends": "Ga by (2.5, 0.0, 2.5) Å", "barrier_eV": {"r²SCAN": 2.03, "HSE06": 2.05, "PBEsol": 1.81}, "migration_dipole_eV": {"r²SCAN": [-2.3, 5.5, -2.3, 0.3, -1.6, -0.1], "HSE06": [-2.4, 5.3, -2.3, 0.2, -1.5, -0.2], "PBEsol": [-1.7, 5.0, -1.8, 0.2, -1.5, -0.3]}, "migration_volume_Å3": {"r²SCAN": 0.5, "HSE06": 0.3, "PBEsol": 0.9}, "slopes_of_the_barrier": {"meV_per_%_of_biaxial_strain": {"(0 0 1), (1 0 0)": {"r²SCAN": -51, "HSE06": -50, "PBEsol": -48}, "(0 1 0)": {"r²SCAN": 93, "HSE06": 93, "PBEsol": 80}}, "meV_per_%_of_strain_under_uniaxial_stress": {"[1 1 0]": {"r²SCAN": -24, "HSE06": -22, "PBEsol": -21}, "[1 -1 0]": {"r²SCAN": -26, "HSE06": -26, "PBEsol": -27}, "[1 0 -1]": {"r²SCAN": 30, "HSE06": 30, "PBEsol": 23}, "[0 1 1]": {"r²SCAN": -28, "HSE06": -27, "PBEsol": -25}, "[0 1 -1]": {"r²SCAN": -22, "HSE06": -22, "PBEsol": -21}, "[1 0 1]": {"r²SCAN": 61, "HSE06": 60, "PBEsol": 54}}}, "classical_rates_with_an_assumed_prefactor_of_1e13_per_s": {"at_400_°C": {"log10_of_hops_per_s": {"r²SCAN": -2.2, "HSE06": -2.4, "PBEsol": -0.6}, "factor_at_1_GPa_of_pressure": {"r²SCAN": 0.94, "HSE06": 0.96, "PBEsol": 0.9}, "range_of_the_methods_in_decades": 1.8}}}, "agreement_of_the_methods": "Each of the defect's volumes and slopes has 3 methods. Of the 13 that aren't close to zero, they differ on the sign of 2 (the volume of the lowest form at the conduction band and the volume of the saddle at the conduction band), and their range is a median 14% of the largest size.", "series_in_r²SCAN": {"hydrostatic_pressure": {"volume_change_%": [-1.5, 0.0, 1.5], "pressure_GPa": [1.36, 0.0, -1.27], "lowest_form": {"mean_distance_from_Zn_to_its_4_nearest_P_Å": [2.353, 2.365, 2.378], "mean_distance_from_an_empty_site_of_Ga_to_its_neighbours_Å": [2.112, 2.148, 2.183]}, "saddle": {"mean_distance_from_Zn_to_its_4_nearest_P_Å": [2.323, 2.336, 2.349], "mean_distance_from_an_empty_site_of_Ga_to_its_neighbours_less_any_that_has_left_its_site_Å": [2.298, 2.321, 2.345]}, "barrier_eV": [2.036, 2.032, 2.027]}, "biaxial_strain_on_(0 0 1)_unless_another_is_named": {"strain_%": [-2.0, -1.0, 0.0, 1.0, 2.0], "stress_GPa": [-3.24, -1.57, 0.0, 1.46, 2.83], "volume_change_per_unit_strain": 1.15, "lowest_form": {"plane": ["(0 0 1)", "(0 0 1)", null, "(0 1 0)", "(0 1 0)"], "mean_distance_from_Zn_to_its_4_nearest_P_Å": [2.349, 2.357, 2.365, 2.375, 2.386], "mean_distance_from_an_empty_site_of_Ga_to_its_neighbours_Å": [2.1, 2.123, 2.148, 2.177, 2.205]}, "saddle": {"plane": ["(0 1 0)", "(0 1 0)", null, "(0 0 1)", "(0 0 1)"], "mean_distance_from_Zn_to_its_4_nearest_P_Å": [2.315, 2.325, 2.336, 2.345, 2.356], "mean_distance_from_an_empty_site_of_Ga_to_its_neighbours_less_any_that_has_left_its_site_Å": [2.284, 2.303, 2.321, 2.341, 2.361]}, "barrier_eV": [1.852, 1.944, 2.032, 1.973, 1.893]}, "uniaxial_stress_along_[1 1 0]_unless_another_is_named": {"strain_%": [-1.0, 0.0, 1.0], "stress_GPa": [-1.52, 0.0, 1.45], "volume_change_per_unit_strain": 0.56, "lowest_form": {"direction": ["[1 1 0]", null, "[0 1 1]"], "mean_distance_from_Zn_to_its_4_nearest_P_Å": [2.362, 2.365, 2.37], "mean_distance_from_an_empty_site_of_Ga_to_its_neighbours_Å": [2.137, 2.148, 2.162]}, "saddle": {"direction": ["[1 0 1]", null, "[0 1 1]"], "mean_distance_from_Zn_to_its_4_nearest_P_Å": [2.33, 2.336, 2.342], "mean_distance_from_an_empty_site_of_Ga_to_its_neighbours_less_any_that_has_left_its_site_Å": [2.309, 2.321, 2.33]}, "barrier_eV": [1.973, 2.032, 2.003]}}, "run_times": ["r²SCAN relaxation and search for lower states of the perfect supercell, in the DFT code (256 atoms): 176 s on 32 vCPUs (AMD EPYC).", "r²SCAN relaxation and search for lower states, in the DFT code (255 atoms): 249 s on 32 vCPUs (AMD EPYC 9755).", "r²SCAN relaxations and searches for lower states under strain of the perfect supercell, in the DFT code, 6 runs (256 atoms): 272 to 649 s each on 32 vCPUs (AMD EPYC).", "r²SCAN relaxations and searches for lower states under strain, in the DFT code (255 atoms): 1,925 s on 32 vCPUs (AMD EPYC 9755).", "r²SCAN saddle search and search for lower states, in the DFT code (255 atoms): 1,110 s on 32 vCPUs (AMD EPYC 9755).", "r²SCAN saddle searches and searches for lower states under strain, in the DFT code (255 atoms): 2,558 s on 32 vCPUs (AMD EPYC 9755).", "HSE06 relaxation and search for lower states of the perfect supercell, in the DFT code (256 atoms): 56 s on one H200.", "HSE06 relaxation and search for lower states, in the DFT code (255 atoms): 59 s on one H100.", "HSE06 saddle search and search for lower states, in the DFT code (255 atoms): 71 s on one H100.", "PBEsol relaxation and search for lower states of the perfect supercell, in the DFT code (256 atoms): 196 s on 16 vCPUs (AMD EPYC).", "PBEsol relaxation and search for lower states, in the DFT code (255 atoms): 294 s on 16 vCPUs (Intel Xeon 6975P-C).", "PBEsol saddle search and search for lower states, in the DFT code (255 atoms): 520 s on 16 vCPUs (AMD EPYC 9755)."]}